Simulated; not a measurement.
{"formula": "Au3F8", "space_group": "P2_1/c", "property": "magnetic ordering temperature, exchange couplings and magnons", "method": {"name": "r²SCAN+rVV10 fit to collinear orders' energies, with a classical Monte Carlo", "program": "The DFT code and UppASD 6.0.2", "known_error": "On insulators in our tests, it came within a quarter of the measured ordering temperature for 8 of 17, and was mostly too high."}, "notes": ["These values belong to the calculated collinear order, which may well not be the real one, and another order would have others.", "The couplings are from the energies of collinear orders, with the relaxed crystal held. 13 runs were made, in cells of up to 44 atoms. The k-meshes have 16 to 36 points.", "The model leaves out anisotropy, which can hold a collinear order against a small gain.", "The Curie–Weiss temperature is much rougher than an ordering temperature, and can have the wrong sign where couplings compete.", "A coupling's neighbours are the number of such pairs that an atom of its first site has, on average.", "With the same couplings, quantum spins S would have mean-field and Curie–Weiss temperatures (S + 1)/S times as large as these classical ones.", "An element's sites are numbered as they come in the structure.", "The values leave out spin–orbit coupling.", "The remaining notes are on the crystal's structure and ground state.", "Without a U, the gap in r²SCAN+rVV10 of a compound with moments on an open d shell can be several times too narrow.", "r²SCAN+rVV10 can choose the wrong magnetic order, or give one to a crystal that really has none."], "caution": "The crystal's structure or ground state is in some doubt; see the notes after the results.", "values": {"curie_temperature_K": null, "mean_field_temperature_K": null, "curie_weiss_temperature_K": 1.3, "model_keeps_the_order": false, "magnon_bandwidth_meV": null, "mean_spins_with_what_they_induce_μB": {"Au1": 1.0}, "chief_couplings": [{"pair": "Au1–Au1", "distance_Å": 5.12, "neighbours": 2, "J_meV": 0.05}, {"pair": "Au1–Au1", "distance_Å": 5.65, "neighbours": 2, "J_meV": -0.03}, {"pair": "Au1–Au1", "distance_Å": 6.55, "neighbours": 4, "J_meV": 0.11}, {"pair": "Au1–Au1", "distance_Å": 7.62, "neighbours": 2, "J_meV": -0.07}]}, "structure": {"cell": {"a": 5.117, "b": 10.645, "c": 7.63, "beta": 132.19}, "sites": [["Au", "2a", 0, 0, 0], ["Au", "4e", 0.1346, 0.1805, 0.4523], ["F", "4e", 0.0545, 0.6553, 0.7052], ["F", "4e", 0.1832, 0.5976, 0.3599], ["F", "4e", 0.3384, 0.0223, 0.6067], ["F", "4e", 0.4178, 0.2306, 0.2468]], "relaxed_in": "r²SCAN+rVV10", "starting_structure": "a measured one from the Crystallography Open Database"}, "ground_state": {"method": "r²SCAN+rVV10", "program": "dft", "energy_above_hull_meV_per_atom": 0, "magnetic_order": "ferromagnetic", "kind_of_order_is_decided_in_this_method": false}, "notes_on_the_results": {"notes": ["They are fitted to E = −Σ J e·e over pairs of unit vectors, so a positive J favours parallel spins. There are 5 couplings, out to 7.6 Å, which take in those of longer bonds. Of the couplings, 1 is too small to tell from none, and taken as none. The fit misses the energies by 0.00 meV per spin, where those energies span 0.47 meV per spin.", "All of one atom's couplings add up to: Au1 +0.34 meV.", "Cooled in UppASD, the model ends in a spiral with a period of about 15 Å, 0.05 meV per spin below this order. That gain is 22.6% of the cooled state's energy. In that state the Au1–Au1 pairs at 6.55 Å that are parallel in this order have a mean cosine of +0.62, and the Au1–Au1 pairs at 7.62 Å that are parallel in this order have a mean cosine of −0.23.", "In a classical Monte Carlo (UppASD) the cooled state orders at 0.99 K, against 1.7 K in mean field. Since that state isn't the collinear order that was calculated, neither of its temperatures is given as a value.", "The remaining notes are on the crystal's structure and ground state.", "The magnetic order is undecided, since the lowest states are too close to rank with confidence.", "The gap depends on the order: in r²SCAN+rVV10 and on the same k-points, another state, with opposed spins and no net moment, has a gap that is 0.07 eV wider."]}, "run_times": {"this_property": ["r²SCAN+rVV10 single point, 13 runs (spin-polarised): from 8 s (22 atoms, 36 k-points) to 24 s (44 atoms, 16 k-points) on 16 vCPUs (AMD EPYC), summing to 3.2 min.", "UppASD, classical Heisenberg Monte Carlo temperature scan with the model's ground state (2 spins and 10 couplings per cell, supercells of some thousands of spins): 28 s on 16 vCPUs (AMD EPYC).", "Together these used 59 vCPU-minutes."]}}